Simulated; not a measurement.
{"formula": "Nb3PSe3", "space_group": "P6_3/m", "property": "band gap", "method": {"name": "HSE06, without phonons or spin–orbit coupling", "program": "dft", "known_error": "In our tests HSE06 closed several narrow gaps, of up to 0.3 eV, and an optical one of 0.75 eV. A zero can also be false where the real crystal has a lower symmetry."}, "notes": ["The calculation keeps the crystal's symmetry, so it could miss a gap that needs orbitals or charges to order, or atoms to pair."], "values": {"band_gap_eV": 0.0}, "structure": {"cell": {"a": 9.963, "c": 3.441}, "sites": [["Nb", "6h", 0.4996, 0.1278, 0.25], ["P", "2c", "1/3", "2/3", 0.25], ["Se", "6h", 0.3391, 0.2878, 0.25]], "relaxed_in": "r²SCAN", "starting_structure": "a guess, made by putting other elements into another crystal's structure, and relaxing or resizing it with learned potentials"}, "ground_state": {"method": "r²SCAN", "program": "dft", "energy_above_hull_meV_per_atom": 4, "band_gap_eV": 0.0, "magnetic_order": "none"}, "run_times": {"this_property": ["HSE06 single point with band energies (14 atoms, 72 k-points, bands at 4 k-points): 59 s on 16 vCPUs (AMD EPYC).", "HSE06 single point (14 atoms, 72 k-points): 32 s on 16 vCPUs (AMD EPYC).", "Together these used 24 vCPU-minutes."]}}